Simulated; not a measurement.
{"defect": "a vacancy of Ga", "place": "8.3 Å into the In₀.₅Ga₀.₅As from interface 1, the upper As-terminated (001) face of In₀.₅Ga₀.₅As under Al₂O₃", "stack": "Al₂O₃ on As-terminated In₀.₅Ga₀.₅As(001)", "series": ["the Ga vacancy in a stack of Al₂O₃ on As-terminated In₀.₅Ga₀.₅As(001), by its depth at interface 1, the upper As-terminated (001) face of In₀.₅Ga₀.₅As under Al₂O₃"], "model": "The clean cell has 247 atoms and is 11.8 × 11.7 Å in the plane. It repeats 20 Å of In₀.₅Ga₀.₅As and 12 Å of amorphous Al₂O₃, with no vacuum. The cell is a periodic stack of 20 Å of In₀.₅Ga₀.₅As(001), at its own r²SCAN lattice in the plane, and 12 Å of amorphous Al₂O₃, of about 3.2 g/cm³. The alloy is ordered, with In and Ga in alternate planes that are normal to the interface. The channel's two faces have 13 As–Al and 4 As–H bonds, and 4 As–As between their own atoms. The film has just enough oxygen to close every shell. The learned potentials NEP89 and PET-MAD melted the film and cooled it over about 110 ps, with restraints that kept the faces' chosen bonds, the layers and a small dipole, and kept it from crystallising. It was chosen from several such quenches for a clean gap and a weak field in the channel, in r²SCAN. r²SCAN made and undid 12 defects in it, to let it settle, and relaxed its atoms and its period. A real interface has many local structures, and this is only one model. Its faces' As was allowed to bond to the film's metal but not to O, which sets a large dipole. Seven As atoms there are threefold. In HSE06 the film's bands, and probably its defects' levels with them, lie 1.7 eV lower against the channel than on a cation-terminated (001) face, and the barrier for electrons is 1.1 eV in place of 2.8. Measured barriers are nearer the latter.", "method": "Plane-wave PAW DFT in our DFT code, with waves that fade out about a cutoff of 510 eV and end at 561, the one k-point (¼, ¼, ¼) and 0.01 eV of Gaussian smearing. The meta-GGA r²SCAN and the screened hybrid HSE06 each relaxed all the atoms, at a fixed lattice. The learned potential PET-MAD, which knows no charge, relaxed 70 starts near this site and proposed 32 forms. Rough neutral single points, and then the relaxed states' orbitals, suggested which charges could be stable with the Fermi level between about -0.2 and 1.1 eV on HSE06's scale below. No charge past ±4 was tried, nor past ±2 in a cell that differs from the clean one only by an O atom or an added H. r²SCAN relaxed the likeliest forms, and some that were built by rule, with the charge +3, +2, +1, 0, −1, −2 or −3. In each charge that it held, it also relaxed any new form among the lowest two that another learned potential found from those forms and 32 or more distortions. That search had two rounds, whose starts and forms are counted together, repeats included. The second had more and other distortions, and handed up to twice as many forms to r²SCAN. HSE06 relaxed the lowest of them and further starts, with the charge +1, 0, −1, −2 or −3. Each charge's lowest state was then solved again, in every functional, with a free spin and a search for lower electronic states. A charge counts only if it stays at the defect. Its periodic images are removed by this study's own solution of Komsa and Pasquarello's model, with a Gaussian charge and a fitted dipole between layers of calculated permittivity, lined up at the far atoms. As a check, HSE06 relaxed each state again in a cell of twice the area, without that search. A layer's band edges are calculated apart, in the same functional on a k-mesh, and lined up by the potential at its inner atoms. They are the bulk material's, and lack a thin layer's confinement, though a monolayer's are those of the lone sheet. A crystal's have r²SCAN's shift from spin–orbit coupling, which nothing else has, and a glass's lie in the tails of its bands. No energy has vibrations or temperature.", "known_errors": "Against 10 measured levels of dangling bonds at Si and SiC under SiO₂, HSE06 was 0.58 eV off on average (28% of the gap). That failed our check, as it did no better between like cases than predicting no change. On Si its +1/0 levels were on average 0.31 eV too low (28%), and its 0/−1 levels 0.13 eV too high (12%). On SiC those of a C adatom over a second-layer C, which may not be the measured centre, were 2.01 eV too high (62%). Against 46 measured levels of main-group defects in bulk crystals, placed in the middle of such stacks' channels, HSE06 gave a value for 43, and was 0.13 eV off on average (7% of the gap). That missed our marks, but beat predicting no change between like cases. Against 24 measured levels of transition metals placed likewise, HSE06 was 0.18 eV off on average (13% of the gap). That passed our check. Against 9 measured levels in insulators, which are less surely assigned, HSE06 gave a value for 7, and was 0.54 eV off on average (8% of the insulator's calculated gap), mostly too low. That missed our marks, but beat predicting no change between like cases. Against 36 measured valence offsets at insulators, HSE06 was 0.73 eV off on average (36% of their size), mostly too low. That missed our marks, but beat predicting no change between like cases. HSE06's isotropic hyperfine couplings were a median of 22% from 9 measured ones. That missed our marks, but beat predicting no change between like cases. This stack's HSE06 barrier for holes from In₀.₅Ga₀.₅As into amorphous Al₂O₃, as a mean over its interfaces, is 1.17 eV (44%) over one laboratory's measurement. This stack's HSE06 barrier for electrons from the valence edge of In₀.₅Ga₀.₅As into amorphous Al₂O₃, as a mean over its interfaces, is 1.76 eV (52%) under the median of 2 laboratories' measurements. A 4×4 k-mesh moved r²SCAN's formation energies of seven defects by up to 0.03 eV (about 1%) in a stack on Si that is 12 Å wide, and a Si vacancy's by 0.18 eV (about 5%) in one of 11 Å. The search for forms had one round unless the method says two, and it can miss a lower one, above all in a glass. After one round, a harder search put some charge over 0.1 eV lower in r²SCAN in 18 of 70 random defects, by 0.55 eV on average (19% of those formation energies) and up to 1.3. After two, a third round did so in 8 of 50 others, by 0.47 eV on average (23% of those formation energies) and up to 1.0. A state with fewer than two unpaired electrons had our DFT code's light search for lower electronic states, and its standard one lowered none of 180 such states. In 139 defects, VASP's r²SCAN levels on the same structures differed by 0.02 eV on average (0.8% of the first layer's HSE06 gap).", "notes": ["In HSE06's charge +1 and 0 a neighbouring As has moved into the vacant site and left its own, which makes another defect. So a level between such a charge and another joins two different defects.", "A cell of twice the area moves HSE06's energy of charge +1 by +0.16 eV, −1 by +0.17 eV and −2 by +0.17 eV, so the values aren't converged to better than that.", "HSE06's charge −1 has opposed spins, and is a broken-symmetry state.", "At a level outside the gap of In₀.₅Ga₀.₅As, one of the two charges would in time give its carrier to those bands. It stays at the defect here, since this thin cell's gap is wider or its own atoms hold it."], "conventions": "Edges, levels and orbitals count from each functional's own valence edge of In₀.₅Ga₀.₅As, where that layer comes nearest to the defect. A formation energy has the Fermi level there, and exchanges atoms with α-Ga. A solid element has its r²SCAN structure, a dense k-mesh, and no spin unless it's Cr, Mn, Fe, Co or Ni. A hybrid's energy for a metal is a doubtful zero, as the program often warned there of an unstable state, and its search lowered Co and Ni by 0.1 to 0.3 eV an atom. Atoms keep their numbers in the clean stack. The near atoms' places count from the defect's centre, with z across the layers. Each is at its periodic image nearest that, so a bond may cross the cell's edge. An IAO charge is an atom's charge in our DFT code's intrinsic atomic orbitals. A distortion includes any shift of whole layers against each other, which so small a cell can exaggerate.", "the_site_in_the_clean_stack_in_HSE06": {"atoms": [{"atom": "Ga58", "bonds_angstrom": ["As 2.472", "As 2.483", "As 2.485", "As 2.493"], "bond_angles_degrees": [106.0, 107.8, 108.7, 108.7, 111.9, 113.8], "iao_charge": 0.1}], "distances_between_its_neighbours_angstrom": [3.96, 4.01, 4.04, 4.04, 4.11, 4.17]}, "band_edges_eV": {"HSE06": {"In₀.₅Ga₀.₅As": {"valence": 0.0, "conduction": 0.52}, "amorphous Al₂O₃": {"valence": -4.06, "conduction": 1.38}}, "HISS": {"In₀.₅Ga₀.₅As": {"valence": 0.0, "conduction": 0.84}, "amorphous Al₂O₃": {"valence": -4.66, "conduction": 1.85}}, "TASK": {"In₀.₅Ga₀.₅As": {"valence": 0.0, "conduction": 0.83}, "amorphous Al₂O₃": {"valence": -3.76, "conduction": 2.35}}, "r²SCAN": {"In₀.₅Ga₀.₅As": {"valence": 0.0, "conduction": 0.19}, "amorphous Al₂O₃": {"valence": -3.41, "conduction": 0.96}}, "G₀W₀ from HSE06, in the bulk crystal, on HSE06's scale, with no like correction to the defect's levels": {"known_error": "G₀W₀'s edges aren't shown to be better than the hybrids'. It has no vertex terms or vibrations, its gap of Si is 1.41 eV, or 26% over the 1.12 measured at room temperature, and a start from r²SCAN made seven crystals' gaps 6 to 15% narrower.", "In₀.₅Ga₀.₅As": {"valence": -0.53, "conduction": 0.14}}}, "lowest held charges as the Fermi level rises through the gap of In₀.₅Ga₀.₅As": {"HSE06": ["+1"], "HISS": ["+1", "−3"], "TASK": ["+1", "−2", "−3"], "r²SCAN": ["+1"]}, "charge_transition_levels": [{"charges": "+1/0", "eV": {"HSE06": 0.88, "HISS": 1.11, "TASK": 0.77, "r²SCAN": 0.61}, "against In₀.₅Ga₀.₅As": {"over the conduction edge": ["HSE06", "HISS", "r²SCAN"], "in the gap": ["TASK"]}, "in_HSE06": {"both_charges_can_be_the_lowest": false, "mass_weighted_distortion_angstrom_root_u": 6.1, "from the edges of In₀.₅Ga₀.₅As, eV": {"over_valence": 0.88, "under_conduction": -0.36}, "from the edges of amorphous Al₂O₃, eV": {"over_valence": 4.94, "under_conduction": 0.5}, "at the fixed atoms of charge 0": {"vertical_level_eV": 0.4, "relaxation_energy_eV": 0.48}, "eV in a cell of twice the area": 0.81}}, {"charges": "+1/−3", "eV": {"HSE06": 0.57, "HISS": 0.74, "TASK": 0.45, "r²SCAN": 0.32}, "against In₀.₅Ga₀.₅As": {"over the conduction edge": ["HSE06", "r²SCAN"], "in the gap": ["HISS", "TASK"]}, "in_HSE06": {"both_charges_can_be_the_lowest": true, "mass_weighted_distortion_angstrom_root_u": 23.9, "note": "The two charges differ in their bonds, so the distortion and any relaxation energy include that rebonding, which may have a barrier.", "from the edges of In₀.₅Ga₀.₅As, eV": {"over_valence": 0.57, "under_conduction": -0.05}, "from the edges of amorphous Al₂O₃, eV": {"over_valence": 4.63, "under_conduction": 0.81}, "eV in a cell of twice the area": 0.55}}, {"charges": "0/−1", "eV": {"HSE06": 0.75, "HISS": 0.78, "TASK": 0.45, "r²SCAN": 0.37}, "against In₀.₅Ga₀.₅As": {"over the conduction edge": ["HSE06", "r²SCAN"], "in the gap": ["HISS", "TASK"]}, "in_HSE06": {"both_charges_can_be_the_lowest": false, "mass_weighted_distortion_angstrom_root_u": 21.5, "note": "The two charges differ in their bonds, so the distortion and any relaxation energy include that rebonding, which may have a barrier.", "from the edges of In₀.₅Ga₀.₅As, eV": {"over_valence": 0.75, "under_conduction": -0.23}, "from the edges of amorphous Al₂O₃, eV": {"over_valence": 4.81, "under_conduction": 0.63}, "eV in a cell of twice the area": 0.83}}, {"charges": "−1/−2", "eV": {"HSE06": 0.15, "HISS": 0.35, "TASK": 0.09, "r²SCAN": -0.02}, "against In₀.₅Ga₀.₅As": {"in the gap": ["HSE06", "HISS", "TASK"], "under the valence edge": ["r²SCAN"]}, "in_HSE06": {"both_charges_can_be_the_lowest": false, "from the edges of In₀.₅Ga₀.₅As, eV": {"over_valence": 0.15, "under_conduction": 0.37}, "from the edges of amorphous Al₂O₃, eV": {"over_valence": 4.21, "under_conduction": 1.23}, "at the fixed atoms of charge −1": {"vertical_level_eV": 0.35, "relaxation_energy_eV": 0.2}, "at the fixed atoms of charge −2": {"vertical_level_eV": 0.02, "relaxation_energy_eV": 0.13}, "eV in a cell of twice the area": 0.14}}, {"charges": "−2/−3", "eV": {"HSE06": 0.51, "HISS": 0.73, "TASK": 0.46, "r²SCAN": 0.34}, "against In₀.₅Ga₀.₅As": {"in the gap": ["HSE06", "HISS", "TASK"], "over the conduction edge": ["r²SCAN"]}, "in_HSE06": {"both_charges_can_be_the_lowest": false, "mass_weighted_distortion_angstrom_root_u": 4.4, "from the edges of In₀.₅Ga₀.₅As, eV": {"over_valence": 0.51, "under_conduction": 0.01}, "from the edges of amorphous Al₂O₃, eV": {"over_valence": 4.57, "under_conduction": 0.87}, "at the fixed atoms of charge −2": {"vertical_level_eV": 0.81, "relaxation_energy_eV": 0.29}, "at the fixed atoms of charge −3": {"vertical_level_eV": 0.37, "relaxation_energy_eV": 0.14}, "eV in a cell of twice the area": 0.42}}], "U = E(q+1) + E(q−1) − 2E(q), in eV, by q": {"0": {"HSE06": -0.13, "HISS": -0.33, "TASK": -0.32, "r²SCAN": -0.24}, "−1": {"HSE06": -0.6, "HISS": -0.43, "TASK": -0.36, "r²SCAN": -0.39}, "−2": {"HSE06": 0.36, "HISS": 0.37, "TASK": 0.36, "r²SCAN": 0.36}}, "charge_states": [{"charge": "+1", "formation_energy_eV": {"HSE06": 2.54, "HISS": 2.83, "r²SCAN": 2.72}, "in_HSE06": {"net_spin_moment_mu_B": 0, "atoms": [{"atom": "As65", "bonds_angstrom": {"As66": 2.481, "Ga74": 2.491, "In57": 2.638, "In73": 2.695}, "bond_angles_degrees": [105.7, 107.5, 108.1, 108.6, 111.3, 115.3], "iao_charge": -0.1, "iao_charge_in_the_clean_stack": -0.17}, {"atom": "As49", "bonds_angstrom": {"As66": 2.485, "Ga44": 2.513, "In41": 2.642, "In59": 2.665}, "bond_angles_degrees": [105.9, 106.4, 108.7, 109.4, 112.0, 114.3], "iao_charge": -0.1, "iao_charge_in_the_clean_stack": -0.17}, {"atom": "As50", "bonds_angstrom": {"As66": 2.483, "Ga42": 2.514, "In45": 2.668, "In61": 2.671}, "bond_angles_degrees": [101.0, 104.7, 106.7, 112.2, 112.5, 118.1], "iao_charge": -0.1, "iao_charge_in_the_clean_stack": -0.17}, {"atom": "As66", "bonds_angstrom": {"As65": 2.481, "As50": 2.483, "As49": 2.485}, "bond_angles_degrees": [104.1, 104.9, 105.8], "iao_charge": 0.13, "iao_charge_in_the_clean_stack": -0.17}, {"atom": "In63", "bonds_angstrom": {"As71": 2.669, "As53": 2.687, "As52": 2.742, "In77": 3.007}, "bond_angles_degrees": [97.1, 98.2, 99.1, 101.2, 102.1, 150.0], "iao_charge": 0.12, "iao_charge_in_the_clean_stack": 0.24}, {"atom": "Ga76", "bonds_angstrom": {"As84": 2.377, "As67": 2.411, "As81": 2.445}, "bond_angles_degrees": [114.5, 115.9, 125.1], "iao_charge": 0.21, "iao_charge_in_the_clean_stack": 0.1}, {"atom": "In77", "bonds_angstrom": {"As69": 2.673, "As85": 2.7, "As82": 2.713, "In63": 3.007}, "bond_angles_degrees": [97.4, 99.3, 101.8, 105.5, 105.9, 142.3], "iao_charge": 0.13, "iao_charge_in_the_clean_stack": 0.24}], "distances_across_the_defect_angstrom": {"As65–As66": 2.48, "As50–As66": 2.48, "As49–As66": 2.48, "As65–As50": 3.91, "As65–As49": 3.94, "As49–As50": 3.96}, "new_bonds_angstrom": {"As49–As66": 2.48, "As50–As66": 2.48, "In63–In77": 3.01, "As65–As66": 2.48}, "broken_bonds_angstrom": {"In63–As66": 3.76, "As66–Ga76": 4.64, "As66–In77": 3.95}, "largest_move_of_a_host_atom_angstrom": {"within 5 Å": 2.45, "beyond": 0.25}, "included_correction_for_periodic_images_eV": 0.04, "near_atoms_angstrom": {"As66": [0.09, 0.02, 0.0], "As65": [-1.42, -1.42, 1.34], "As49": [-1.42, 1.32, -1.49], "As50": [1.29, -1.57, -1.48], "In63": [2.87, 2.51, 0.47], "Ga74": [0.07, -2.86, 2.73], "Ga44": [0.06, 2.82, -2.86], "In77": [2.97, 0.45, 2.66], "In59": [-3.03, 2.81, 0.02], "In45": [2.99, -0.06, -2.87], "In61": [2.98, -2.94, 0.08], "In73": [-2.96, 0.04, 3.0], "In41": [-3.0, -0.16, -2.99], "In57": [-2.99, -3.02, -0.06], "Ga42": [-0.08, -3.09, -2.95], "As82": [1.42, -1.29, 4.05], "As52": [1.42, 4.1, -1.22], "Ga76": [-0.43, 3.22, 3.31], "As67": [-1.46, 4.35, 1.45], "As53": [4.5, 1.45, -1.38], "As69": [4.54, -1.35, 1.48], "As81": [-1.48, 1.47, 4.65], "As84": [1.28, 4.43, 4.44], "As71": [4.5, 4.39, 1.45], "As85": [4.53, 1.67, 4.5]}}, "change of HSE06's formation energy in a cell of twice the area, eV": 0.16, "higher_forms_without_the_electronic_search": {"r²SCAN": [{"eV_higher": 0.2, "net_spin_moment_mu_B": 0, "new_bonds_angstrom": {"In45–In61": 2.96, "As49–As50": 2.5, "As50–As65": 2.48, "As50–As66": 2.49}, "broken_bonds_angstrom": {"Ga42–As50": 4.7, "In45–As50": 3.83, "As50–In61": 3.83}}, {"eV_higher": 1.24, "net_spin_moment_mu_B": 0, "new_bonds_angstrom": {"As49–As66": 2.53, "As65–As66": 2.51}, "broken_bonds_angstrom": {"In63–As66": 4.19, "As66–In77": 4.25}}, {"eV_higher": 1.53, "net_spin_moment_mu_B": 0}, {"eV_higher": 1.63, "net_spin_moment_mu_B": 0, "new_bonds_angstrom": {"As50–As65": 2.62}, "broken_bonds_angstrom": {"As65–In73": 3.97}}]}}, {"charge": "0", "formation_energy_eV": {"HSE06": 3.42, "HISS": 3.95, "r²SCAN": 3.33}, "in_HSE06": {"net_spin_moment_mu_B": 1, "atoms": [{"atom": "As65", "bonds_angstrom": {"As66": 2.484, "Ga74": 2.497, "In57": 2.639, "In73": 2.703}, "bond_angles_degrees": [105.8, 106.9, 107.8, 109.1, 111.0, 115.9], "iao_charge": -0.1, "iao_charge_in_the_clean_stack": -0.17}, {"atom": "As49", "bonds_angstrom": {"As66": 2.488, "Ga44": 2.51, "In41": 2.64, "In59": 2.679}, "bond_angles_degrees": [106.3, 107.1, 108.5, 109.0, 111.7, 114.2], "iao_charge": -0.1, "iao_charge_in_the_clean_stack": -0.17}, {"atom": "As50", "bonds_angstrom": {"As66": 2.497, "Ga42": 2.511, "In45": 2.665, "In61": 2.677}, "bond_angles_degrees": [101.2, 104.5, 106.4, 112.2, 112.3, 118.5], "iao_charge": -0.11, "iao_charge_in_the_clean_stack": -0.17}, {"atom": "As66", "bonds_angstrom": {"As65": 2.484, "As49": 2.488, "As50": 2.497}, "bond_angles_degrees": [103.5, 104.7, 105.7], "iao_charge": 0.15, "iao_charge_in_the_clean_stack": -0.17}, {"atom": "Ga76", "bonds_angstrom": {"As84": 2.462, "As67": 2.515, "As81": 2.522}, "bond_angles_degrees": [103.5, 104.3, 114.5], "iao_charge": -0.01, "iao_charge_in_the_clean_stack": 0.1}, {"atom": "In63", "bonds_angstrom": {"As71": 2.67, "As53": 2.694, "As52": 2.746, "In77": 3.0}, "bond_angles_degrees": [97.5, 98.1, 99.3, 101.3, 103.3, 148.7], "iao_charge": 0.12, "iao_charge_in_the_clean_stack": 0.24}, {"atom": "In77", "bonds_angstrom": {"As69": 2.701, "As85": 2.704, "As82": 2.719, "In63": 3.0}, "bond_angles_degrees": [96.8, 98.2, 101.7, 103.9, 105.9, 144.2], "iao_charge": 0.15, "iao_charge_in_the_clean_stack": 0.24}], "distances_across_the_defect_angstrom": {"As65–As66": 2.48, "As49–As66": 2.49, "As50–As66": 2.5, "As65–As50": 3.91, "As65–As49": 3.94, "As49–As50": 3.97}, "new_bonds_angstrom": {"As49–As66": 2.49, "As50–As66": 2.5, "In63–In77": 3.0, "As65–As66": 2.48}, "broken_bonds_angstrom": {"In63–As66": 3.75, "As66–Ga76": 4.08, "As66–In77": 3.89}, "largest_move_of_a_host_atom_angstrom": {"within 5 Å": 2.4, "beyond": 0.25}, "hirshfeld_spins": {"Ga76": 0.35, "As81": 0.07, "As67": 0.07, "In63": 0.06}, "hyperfine_couplings_MHz": [{"atom": "Ga76", "isotope": "Ga-69", "isotropic": 1927.4, "principal_values": [1858.6, 1862.7, 2060.9]}, {"atom": "In63", "isotope": "In-115", "isotropic": 815.7, "principal_values": [800.1, 809.0, 838.0]}, {"atom": "In91", "isotope": "In-115", "isotropic": 381.4, "principal_values": [366.1, 370.8, 407.4]}, {"atom": "As81", "isotope": "As-75", "isotropic": 237.7, "principal_values": [215.9, 224.9, 272.3]}], "localised_orbitals": [{"eV": 0.43, "spin": "up", "filling": 1.0, "share_on_the_near_atoms": 0.43, "largest_shares": {"Ga76": 0.28, "As81": 0.07, "As67": 0.07, "In63": 0.06}}], "included_correction_for_periodic_images_eV": -0.01, "near_atoms_angstrom": {"As66": [0.11, 0.05, 0.03], "As65": [-1.41, -1.4, 1.36], "As49": [-1.41, 1.35, -1.46], "As50": [1.3, -1.56, -1.46], "In63": [2.88, 2.53, 0.48], "Ga74": [0.08, -2.86, 2.74], "In77": [2.93, 0.49, 2.68], "Ga44": [0.07, 2.83, -2.84], "Ga76": [-0.05, 2.82, 3.02], "In45": [3.0, -0.05, -2.85], "In59": [-2.99, 2.88, 0.07], "In61": [2.99, -2.93, 0.11], "In41": [-2.99, -0.14, -2.96], "In73": [-2.92, 0.07, 3.05], "In57": [-2.98, -3.01, -0.03], "Ga42": [-0.06, -3.07, -2.93], "As82": [1.41, -1.28, 4.08], "As52": [1.42, 4.12, -1.22], "As67": [-1.39, 4.33, 1.52], "As53": [4.53, 1.47, -1.38], "As69": [4.54, -1.32, 1.5], "As81": [-1.42, 1.49, 4.66], "As84": [1.23, 4.39, 4.42], "As71": [4.5, 4.41, 1.46], "As85": [4.52, 1.69, 4.5]}}, "change of HSE06's formation energy in a cell of twice the area, eV": 0.1, "higher_forms_without_the_electronic_search": {"r²SCAN": [{"eV_higher": 0.1, "net_spin_moment_mu_B": 1, "new_bonds_angstrom": {"In45–In61": 2.95, "As49–As50": 2.5, "As50–As65": 2.48, "As50–As66": 2.5}, "broken_bonds_angstrom": {"Ga42–As50": 4.21, "In45–As50": 3.82, "As50–In61": 3.8}}, {"eV_higher": 0.59, "net_spin_moment_mu_B": 1}, {"eV_higher": 0.63, "net_spin_moment_mu_B": 1}, {"eV_higher": 0.68, "net_spin_moment_mu_B": 1}, {"eV_higher": 0.71, "net_spin_moment_mu_B": 1, "new_bonds_angstrom": {"As50–As65": 2.63}, "broken_bonds_angstrom": {"As65–In73": 3.87}}]}}, {"charge": "−1", "formation_energy_eV": {"HSE06": 4.17, "HISS": 4.73, "r²SCAN": 3.7}, "in_HSE06": {"net_spin_moment_mu_B": 0, "atoms": [{"atom": "As65", "bonds_angstrom": {"Ga74": 2.462, "In57": 2.604, "In73": 2.65}, "bond_angles_degrees": [97.9, 98.2, 101.3], "iao_charge": -0.24, "iao_charge_in_the_clean_stack": -0.17}, {"atom": "As49", "bonds_angstrom": {"Ga44": 2.466, "In41": 2.613, "In59": 2.629}, "bond_angles_degrees": [106.1, 112.1, 113.0], "iao_charge": -0.09, "iao_charge_in_the_clean_stack": -0.17}, {"atom": "As50", "bonds_angstrom": {"Ga42": 2.475, "In45": 2.625, "In61": 2.632}, "bond_angles_degrees": [104.6, 112.5, 113.6], "iao_charge": -0.09, "iao_charge_in_the_clean_stack": -0.17}, {"atom": "As66", "bonds_angstrom": {"Ga76": 2.46, "In63": 2.605, "In77": 2.628}, "bond_angles_degrees": [96.2, 102.6, 103.1], "iao_charge": -0.25, "iao_charge_in_the_clean_stack": -0.17}], "distances_across_the_defect_angstrom": {"As65–As66": 3.46, "As65–As50": 3.73, "As49–As66": 3.86, "As65–As49": 3.89, "As50–As66": 4.05, "As49–As50": 4.15}, "largest_move_of_a_host_atom_angstrom": {"within 5 Å": 0.35, "beyond": 0.06}, "hirshfeld_spins": {"As50": 0.5, "As49": -0.5}, "localised_orbitals": [{"eV": -0.27, "spin": "up", "filling": 1.0, "share_on_the_near_atoms": 0.42, "largest_shares": {"As66": 0.16, "As65": 0.09, "In57": 0.04, "As71": 0.04}}, {"eV": -0.23, "spin": "down", "filling": 1.0, "share_on_the_near_atoms": 0.35, "largest_shares": {"As65": 0.11, "As66": 0.05, "As49": 0.04, "As72": 0.03}}, {"eV": 0.47, "spin": "up", "filling": 0.0, "share_on_the_near_atoms": 0.66, "largest_shares": {"As49": 0.43}}, {"eV": 0.49, "spin": "down", "filling": 0.0, "share_on_the_near_atoms": 0.66, "largest_shares": {"As50": 0.43}}], "included_correction_for_periodic_images_eV": 0.03, "near_atoms_angstrom": {"As65": [-1.18, -1.24, 1.25], "As66": [1.16, 1.29, 1.4], "As49": [-1.41, 1.51, -1.48], "As50": [1.37, -1.58, -1.45], "Ga74": [-0.04, -2.87, 2.71], "In63": [2.85, 2.87, 0.19], "Ga76": [-0.01, 2.83, 2.92], "In57": [-2.89, -2.86, 0.15], "In45": [2.96, -0.02, -2.83], "In73": [-2.83, -0.08, 2.97], "Ga44": [0.03, 2.92, -2.9], "In41": [-2.96, -0.05, -2.89], "In77": [2.93, 0.14, 2.96], "Ga42": [-0.04, -3.01, -2.9], "In59": [-3.0, 2.91, 0.07], "In61": [2.97, -2.94, 0.13], "As82": [1.36, -1.54, 4.24]}}, "change of HSE06's formation energy in a cell of twice the area, eV": 0.17, "higher_forms_without_the_electronic_search": {"HSE06": [{"eV_higher": 0.11, "net_spin_moment_mu_B": 0}], "r²SCAN": [{"eV_higher": 0.03, "net_spin_moment_mu_B": 2}, {"eV_higher": 0.09, "net_spin_moment_mu_B": 0, "new_bonds_angstrom": {"As49–As66": 2.54, "In63–In77": 3.06, "As65–As66": 2.54}, "broken_bonds_angstrom": {"In63–As66": 3.42, "As66–In77": 3.56}}, {"eV_higher": 0.23, "net_spin_moment_mu_B": 0, "new_bonds_angstrom": {"As50–As65": 2.64}, "broken_bonds_angstrom": {"As65–In73": 3.81}}, {"eV_higher": 0.31, "net_spin_moment_mu_B": 0, "new_bonds_angstrom": {"As49–As66": 2.67}, "broken_bonds_angstrom": {"As66–In77": 3.71}}, {"eV_higher": 0.55, "net_spin_moment_mu_B": 0, "new_bonds_angstrom": {"As65–As83": 2.59}}]}}, {"charge": "−2", "formation_energy_eV": {"HSE06": 4.32, "HISS": 5.08, "r²SCAN": 3.68}, "in_HSE06": {"net_spin_moment_mu_B": 1, "atoms": [{"atom": "As65", "bonds_angstrom": {"Ga74": 2.442, "In57": 2.608, "In73": 2.626}, "bond_angles_degrees": [97.4, 98.4, 101.6], "iao_charge": -0.23, "iao_charge_in_the_clean_stack": -0.17}, {"atom": "As49", "bonds_angstrom": {"Ga44": 2.435, "In41": 2.593, "In59": 2.625}, "bond_angles_degrees": [97.8, 104.2, 104.7], "iao_charge": -0.23, "iao_charge_in_the_clean_stack": -0.17}, {"atom": "As50", "bonds_angstrom": {"Ga42": 2.471, "In45": 2.614, "In61": 2.64}, "bond_angles_degrees": [105.6, 112.8, 114.0], "iao_charge": -0.1, "iao_charge_in_the_clean_stack": -0.17}, {"atom": "As66", "bonds_angstrom": {"Ga76": 2.454, "In77": 2.607, "In63": 2.61}, "bond_angles_degrees": [97.2, 102.4, 104.0], "iao_charge": -0.24, "iao_charge_in_the_clean_stack": -0.17}], "distances_across_the_defect_angstrom": {"As65–As66": 3.44, "As49–As66": 3.67, "As65–As49": 3.7, "As65–As50": 3.78, "As49–As50": 3.88, "As50–As66": 4.08}, "largest_move_of_a_host_atom_angstrom": {"within 5 Å": 0.33, "beyond": 0.09}, "hirshfeld_spins": {"As50": 0.52, "As49": 0.08}, "hyperfine_couplings_MHz": [{"atom": "As50", "isotope": "As-75", "isotropic": 268.5, "principal_values": [90.2, 92.6, 622.7]}, {"atom": "As49", "isotope": "As-75", "isotropic": 144.2, "principal_values": [116.5, 118.0, 197.9]}, {"atom": "In61", "isotope": "In-115", "isotropic": -104.1, "principal_values": [-118.7, -113.9, -79.8]}, {"atom": "As55", "isotope": "As-75", "isotropic": 11.9, "principal_values": [-15.2, -14.1, 65.0]}], "localised_orbitals": [{"eV": -0.1, "spin": "up", "filling": 1.0, "share_on_the_near_atoms": 0.49, "largest_shares": {"As66": 0.18, "As65": 0.11, "In57": 0.04, "In63": 0.04}}, {"eV": -0.09, "spin": "down", "filling": 1.0, "share_on_the_near_atoms": 0.5, "largest_shares": {"As66": 0.18, "As65": 0.11, "In57": 0.04, "In63": 0.04}}, {"eV": 0.04, "spin": "down", "filling": 1.0, "share_on_the_near_atoms": 0.49, "largest_shares": {"As49": 0.14, "As65": 0.08, "As66": 0.06, "As50": 0.04}}, {"eV": 0.05, "spin": "up", "filling": 1.0, "share_on_the_near_atoms": 0.42, "largest_shares": {"As49": 0.15, "As50": 0.06, "As56": 0.04, "As66": 0.04}}, {"eV": 0.82, "spin": "down", "filling": 0.0, "share_on_the_near_atoms": 0.67, "largest_shares": {"As50": 0.42, "As49": 0.07}}], "included_correction_for_periodic_images_eV": 0.16, "near_atoms_angstrom": {"As65": [-1.16, -1.24, 1.3], "As49": [-1.19, 1.32, -1.36], "As66": [1.18, 1.27, 1.44], "As50": [1.38, -1.57, -1.48], "Ga74": [-0.07, -2.89, 2.74], "In63": [2.83, 2.86, 0.17], "In57": [-2.88, -2.84, 0.14], "In59": [-2.9, 2.82, -0.04], "Ga76": [-0.01, 2.82, 2.92], "Ga44": [-0.08, 2.88, -2.87], "In41": [-2.9, 0.06, -2.85], "In73": [-2.83, -0.11, 2.97], "In45": [2.96, -0.01, -2.86], "In61": [2.96, -2.93, 0.15], "Ga42": [-0.04, -2.99, -2.91], "In77": [2.94, 0.14, 2.99], "As82": [1.37, -1.55, 4.25]}}, "change of HSE06's formation energy in a cell of twice the area, eV": 0.17}, {"charge": "−3", "formation_energy_eV": {"HSE06": 4.83, "HISS": 5.81, "r²SCAN": 4.01}, "in_HSE06": {"net_spin_moment_mu_B": 0, "atoms": [{"atom": "As65", "bonds_angstrom": {"Ga74": 2.441, "In73": 2.612, "In57": 2.612}, "bond_angles_degrees": [98.0, 98.1, 102.8], "iao_charge": -0.22, "iao_charge_in_the_clean_stack": -0.17}, {"atom": "As49", "bonds_angstrom": {"Ga44": 2.431, "In41": 2.59, "In59": 2.595}, "bond_angles_degrees": [98.3, 103.8, 104.8], "iao_charge": -0.24, "iao_charge_in_the_clean_stack": -0.17}, {"atom": "As50", "bonds_angstrom": {"Ga42": 2.441, "In45": 2.593, "In61": 2.596}, "bond_angles_degrees": [97.9, 104.4, 104.8], "iao_charge": -0.24, "iao_charge_in_the_clean_stack": -0.17}, {"atom": "As66", "bonds_angstrom": {"Ga76": 2.449, "In77": 2.606, "In63": 2.618}, "bond_angles_degrees": [96.9, 103.1, 105.1], "iao_charge": -0.22, "iao_charge_in_the_clean_stack": -0.17}], "distances_across_the_defect_angstrom": {"As65–As66": 3.44, "As65–As50": 3.55, "As49–As66": 3.65, "As49–As50": 3.68, "As65–As49": 3.69, "As50–As66": 3.85}, "largest_move_of_a_host_atom_angstrom": {"within 5 Å": 0.32, "beyond": 0.11}, "localised_orbitals": [{"eV": 0.09, "spin": "both", "filling": 1.0, "share_on_the_near_atoms": 0.51, "largest_shares": {"As66": 0.2, "As65": 0.09, "In57": 0.04, "In63": 0.04}}, {"eV": 0.19, "spin": "both", "filling": 1.0, "share_on_the_near_atoms": 0.48, "largest_shares": {"As65": 0.13, "As50": 0.08, "As49": 0.07, "As66": 0.03}}, {"eV": 0.42, "spin": "both", "filling": 1.0, "share_on_the_near_atoms": 0.55, "largest_shares": {"As50": 0.18, "As49": 0.17, "As55": 0.06, "As56": 0.06}}], "included_correction_for_periodic_images_eV": 0.35, "near_atoms_angstrom": {"As65": [-1.18, -1.23, 1.31], "As49": [-1.22, 1.35, -1.32], "As66": [1.17, 1.28, 1.44], "As50": [1.21, -1.42, -1.3], "Ga74": [-0.06, -2.89, 2.71], "In63": [2.83, 2.84, 0.15], "In45": [2.91, -0.14, -2.79], "In41": [-2.88, 0.06, -2.82], "In57": [-2.87, -2.84, 0.13], "Ga44": [-0.09, 2.86, -2.86], "Ga76": [-0.02, 2.83, 2.92], "In59": [-2.93, 2.84, -0.06], "Ga42": [0.09, -2.95, -2.84], "In61": [2.91, -2.89, -0.01], "In73": [-2.85, -0.11, 2.97], "In77": [2.95, 0.12, 2.95], "As82": [1.37, -1.55, 4.25]}}, "change of HSE06's formation energy in a cell of twice the area, eV": 0.07}], "charges_tried_and_not_held": {"r²SCAN": {"+3": "the charge or a change of bonds went elsewhere in the stack", "+2": "the charge or a change of bonds went elsewhere in the stack"}}, "agreement_of_the_functionals": {"formation_energies_of_one_sign": "5 of 5"}, "run_times": ["r²SCAN relaxation in our DFT code, 68 runs (246 to 247 atoms): 162 to 4,086 s each on 16 vCPUs (AMD EPYC, AMD EPYC 9755, Intel Xeon, Intel Xeon 6975P-C).", "search of the defect's forms with the learned potential PET-MAD, 2 runs (246 atoms): 224 to 356 s each on 16 vCPUs (AMD EPYC, Intel Xeon).", "r²SCAN single point with a search for lower states in our DFT code, 6 runs (246 to 247 atoms): 108 to 674 s each on 32 vCPUs (AMD EPYC, Intel Xeon).", "r²SCAN rough single points on the proposed forms in our DFT code, 8 runs (246 atoms): 162 to 873 s each on 16 vCPUs (AMD EPYC, Intel Xeon).", "relaxations with a learned potential, and not DFT, 10 runs (246 atoms): 5 to 14 s each on one shared H100.", "HSE06 relaxation in our DFT code, 7 runs (246 to 247 atoms): 240 to 3,512 s each on 32 vCPUs (AMD EPYC, Intel Xeon).", "HSE06 single point with a search for lower states in our DFT code (247 atoms): 54 s on one H200.", "HSE06 single point with a search for lower states in our DFT code, 11 runs (246 atoms): 54 to 110 s each on one H100.", "HISS single point with a search for lower states in our DFT code, 5 runs (246 atoms): 68 to 131 s each on one H100.", "HISS single point with a search for lower states in our DFT code (247 atoms): 81 s on one H200.", "TASK single point with a search for lower states in our DFT code, 5 runs (246 atoms): 18 to 26 s each on one H100.", "TASK single point with a search for lower states in our DFT code (247 atoms): 102 s on 32 vCPUs (AMD EPYC).", "r²SCAN relaxation in our DFT code (247 atoms): 14 s on one H100.", "HSE06 relaxation in our DFT code (494 atoms): 60 s on one H200.", "HSE06 relaxation in our DFT code, 5 runs (493 atoms): 69 to 151 s each on one H100."]}